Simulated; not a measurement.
{"formula": "BaCoNb2O8", "space_group": "P-1", "property": "lattice thermal conductivity", "of": {"temperature_K": 300}, "method": {"name": "the phonons' Boltzmann equation with three-phonon, four-phonon and isotope scattering but none by spins, and wave-like tunnelling between branches, on forces from r²SCAN+U", "program": "The DFT code, phono3py 4.13 and FourPhonon 1.3, with our own scripts for the force constants", "known_error": "In our test of r²SCAN near 300 K on 44 crystals that are bonded in three dimensions, it lay typically 13% above single crystals' measured values and 50% above polycrystals', and one in ten was off by a factor of 2. None of those was a metal or a magnet, or held hydrogen."}, "notes": ["The crystal is taken as perfectly ordered, and any mixing of its elements on one kind of site, as in a solid solution, would usually lower the conductivity, and greatly if their masses differ widely.", "The conductivity is a mean over directions, for the perfect lattice as it is at 0 K, whether or not that survives to this temperature.", "The force constants were fitted to the forces in 70 randomly displaced supercells, with Born charges found by perturbation theory with PBEsol+U, on the crystal as relaxed in that, with a U of 3.32 eV on Co.", "The forces are those of the antiferromagnetic state that was calculated, at 0 K. Heat that the spins carry is left out, and so is their scattering of phonons. That scattering would lower the lattice's part, above all where the spins are disordered. In our test at 300 K, MnF₂, MnO and MnTe, and NiO and Fe₂O₃ with a U, came out at 0.7 to 1.4 times their measured conductivities, but Cr₂O₃ at 3.4 times.", "The strongest bonds set the cubic forces' share, which says little of a loosely held atom.", "The carriers' medians are weighted by the heat that each mode carries, and that of the free path needn't be the product of the other two. These medians follow whichever modes still carry the heat, so more scattering can raise them.", "The carriers' speed along a direction is only its part that way, and the figures that name no direction are of the mean.", "Branches are counted from the lowest at each wavevector.", "The phonons' mesh has 693 wavevectors, and a listed mode's share of the heat is that of all its equivalent wavevectors together. The modes nearest Γ also stand for the longer waves that the mesh misses, so their shares, and those of the lowest frequencies, depend on the mesh. The four-phonon rates are sampled at random, so the lifetime and share of a mode that is scattered mostly that way can be far off.", "Tunnelling between branches is in the conductivity, and is left out of the shares of the heat and of the medians.", "An element's sites are numbered in the order in which the structure lists them.", "The heat capacity and the diffusivity too are the vibrations' alone.", "Wavevectors q are in the reciprocal axes of the conventional cell.", "The remaining notes are on the crystal's structure and ground state.", "In our tests on oxides, the gap in r²SCAN with a U missed measured ones by 0.5 eV on average, and was about as often too wide as too narrow.", "r²SCAN+U can choose the wrong magnetic order, or give one to a crystal that really has none."], "caution": "The crystal's structure or ground state is in some doubt; see the notes after the results.", "values": {"conductivity_W_per_m_K": 1.7, "conductivity_by_axis_W_per_m_K": {"a": 1.6, "b": 2.3, "c": 1.4}, "principal_conductivities_W_per_m_K": [1.0, 1.8, 2.3], "isotopically_pure_conductivity_W_per_m_K": 1.7, "conductivity_in_100_nm_grains_W_per_m_K": 1.5, "conductivity_by_axis_within_one_100_nm_grain_W_per_m_K": {"a": 1.3, "b": 2.1, "c": 1.1}, "frequency_below_which_heat_is_carried_in_100_nm_grains_cm-1": {"50%": 69, "90%": 541}, "percent_of_heat_by_the_lowest_three_branches_in_100_nm_grains": 51, "lattice_thermal_diffusivity_mm2_per_s": 0.8, "isochoric_heat_capacity_MJ_per_m3_K": 2.13, "heat_carriers": {"median_free_path_nm": 5.1, "median_speed_km_per_s": 2.2, "median_lifetime_ps": 2.7, "percent_of_heat_capacity_that_carries_half_the_heat": 1.9}, "heat_carriers_along_the_best_direction": {"median_speed_km_per_s": 1.7, "median_lifetime_ps": 1.6, "percent_of_heat_capacity_that_carries_half_the_heat": 2.4}, "heat_carriers_along_the_worst_direction": {"median_speed_km_per_s": 1.3, "median_lifetime_ps": 3.3, "percent_of_heat_capacity_that_carries_half_the_heat": 0.73}, "frequency_below_which_heat_is_carried_cm-1": {"50%": 51, "90%": 479}, "percent_of_heat_by_frequency_cm-1": {"0 to 100": 66, "100 to 200": 7, "200 to 300": 10, "300 to 400": 4, "400 to 500": 4, "500 to 600": 4, "600 to 700": 3, "over 700": 3}, "percent_of_heat_by_branch": {"1": 17, "2": 22, "3": 20, "4": 4, "5": 4, "6": 2, "7 to 36": 31}, "modes_that_carry_the_most_heat": [{"branch": 3, "at": "q = (0, 0, 1/7)", "equivalent_wavevectors": 2, "frequency_cm-1": 30, "speed_km_per_s": 4.6, "lifetime_ps": 31, "percent_of_heat": 5.3}, {"branch": 2, "at": "q = (1/11, 0, 0)", "equivalent_wavevectors": 2, "frequency_cm-1": 21, "speed_km_per_s": 2.9, "lifetime_ps": 40, "percent_of_heat": 2.8}, {"branch": 3, "at": "q = (1/11, 0, 0)", "equivalent_wavevectors": 2, "frequency_cm-1": 26, "speed_km_per_s": 4.2, "lifetime_ps": 15, "percent_of_heat": 2.1}, {"branch": 2, "at": "q = (0, 1/9, 0)", "equivalent_wavevectors": 2, "frequency_cm-1": 21, "speed_km_per_s": 2.6, "lifetime_ps": 28, "percent_of_heat": 1.7}, {"branch": 2, "at": "q = (1/11, 1/9, 0)", "equivalent_wavevectors": 2, "frequency_cm-1": 23, "speed_km_per_s": 3.3, "lifetime_ps": 15, "percent_of_heat": 1.5}, {"branch": 3, "at": "q = (1/11, 1/9, 0)", "equivalent_wavevectors": 2, "frequency_cm-1": 39, "speed_km_per_s": 4.7, "lifetime_ps": 7.0, "percent_of_heat": 1.3}, {"branch": 3, "at": "q = (0, 1/9, 1/7)", "equivalent_wavevectors": 2, "frequency_cm-1": 43, "speed_km_per_s": 4.0, "lifetime_ps": 9.8, "percent_of_heat": 1.3}, {"branch": 2, "at": "q = (1/11, 0, −1/7)", "equivalent_wavevectors": 2, "frequency_cm-1": 26, "speed_km_per_s": 3.1, "lifetime_ps": 18, "percent_of_heat": 1.2}], "heat_capacity_weighted_anharmonic_linewidth_percent_of_frequency": 3.5, "cubic_forces_at_classical_thermal_displacements_percent_of_harmonic": 15, "four_phonon_percent_of_heat_carrying_phonons_scattering": 16, "tunnelling_percent_of_conductivity": 15}, "structure": {"cell": {"a": 4.931, "b": 5.415, "c": 7.437, "alpha": 81.2, "beta": 84.14, "gamma": 63.69}, "sites": [["Ba", "1a", 0, 0, 0], ["Co", "1b", 0, 0, 0.5], ["Nb", "2i", 0.2728, 0.4334, 0.6568], ["O", "2i", 0.0208, 0.2562, 0.6357], ["O", "2i", 0.0503, 0.208, 0.2929], ["O", "2i", 0.4089, 0.7445, 0.5296], ["O", "2i", 0.4096, 0.2982, 0.8791]], "relaxed_in": "r²SCAN+U (U = 2.3 eV on Co)", "starting_structure": "a calculated one from the Alexandria database"}, "ground_state": {"method": "r²SCAN+U", "program": "dft", "energy_above_hull_meV_per_atom": 147, "magnetic_order": "antiferromagnetic", "kind_of_order_is_decided_in_this_method": false}, "notes_on_the_results": {"notes": ["The direction of the lowest principal value lies 42° from the normal to a and b.", "The conductivity would be 19% higher without four-phonon scattering, and unchanged in the relaxation-time approximation.", "Our own correction for the longest sound waves, which phono3py's mesh samples poorly, gives 11% of the conductivity.", "The grains' walls are taken to scatter every phonon. The conductivity in grains includes 0.25 W/(m K) of tunnelling, which was calculated again with the walls' scattering added to the modes' widths. The values by axis within one grain include tunnelling.", "Tunnelling isn't calculated again for the mean values without four-phonon scattering and with one isotope of each element, but is held at 0.25 W/(m K).", "By the fitted force constants, the lowest optical mode at Γ is 66 cm⁻¹, with 72% of its kinetic energy on Ba and 13% on Nb; and the lowest mode of the waves that double the cell, at q = (0, 1/2, 0), is 22 cm⁻¹, with 61% of its kinetic energy on Ba and 29% on O (17% on O4). Under 40 cm⁻¹ the fit can be off by tens of cm⁻¹, and can hide a weak instability. A mode can be low because its atoms are heavy, so these shares needn't show which atom is held most loosely.", "A separate calculation of its harmonic spectrum, by frozen waves, found no imaginary mode at its own wavevectors.", "The remaining notes are on the crystal's structure and ground state.", "The magnetic order is undecided, since the lowest states are too close to rank with confidence.", "The gap depends on the order: in r²SCAN+U and on the same k-points, another state, with a net moment of 1.0 μB per formula unit, has a gap that is 0.12 eV narrower."]}, "run_times": {"this_property": ["Drawing of randomly displaced supercells: 2 s on 4 vCPUs (AMD EPYC).", "r²SCAN+U single point, 74 runs (spin-polarised): from 57 s (96 atoms, 3 k-points) to 6.7 min (120 atoms, 9 k-points) on 16 vCPUs (Intel Xeon), summing to 3.3 h.", "PBEsol+U single point, 3 runs (24 atoms, spin-polarised): from 18 s (36 k-points) to 60 s (140 k-points) on 16 vCPUs (Intel Xeon), summing to 1.7 min.", "PBEsol+U single point, 2 runs (24 atoms, 24 k-points, spin-polarised, light settings): 25 to 37 s each on 4 vCPUs (Intel Xeon).", "PBEsol+U search for the lowest filling of the orbitals, 2 runs (24 atoms, 12 k-points, spin-polarised, light settings): 18 s to 2.4 min each on 4 vCPUs (Intel Xeon).", "PBEsol+U relaxation (24 atoms, 36 k-points, spin-polarised, 7 steps): 32 s on 16 vCPUs (Intel Xeon).", "PBEsol+U single point with band energies, 3 runs (24 atoms, 140 k-points, spin-polarised): from 73 s (bands at 151 k-points) to 82 s (bands at 15 k-points) on 16 vCPUs (Intel Xeon), summing to 4.0 min.", "PBEsol+U DFPT permittivity and Born charges with their ground state (24 atoms, 80 k-points, further k-points of its own for the field's response, spin-polarised): 8.1 min on 16 vCPUs (Intel Xeon).", "phono3py and FourPhonon, phonon Boltzmann transport with three-phonon scattering and randomly sampled four-phonon processes, after a fit of force constants to given forces (12 atoms, 693 three-phonon q-points): 10 min on 16 vCPUs (AMD EPYC).", "Together these used 60 vCPU-hours."]}}